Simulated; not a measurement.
{"formula": "BaMnS3", "space_group": "P6_3/mmc", "property": "band gap and magnetic moments under pressure", "method": {"name": "r²SCAN, from cells of slightly less and more volume with the shape and atoms relaxed, at 0 K", "program": "dft", "known_error": "In our tests of r²SCAN on nine mostly stiff crystals without moments, the gap's dE/d ln V was on average 1.0 eV from the measured one and its dE/dP 7 meV per GPa, though a soft crystal's error per GPa can be many times that, and those tests say nothing of a magnet's slopes."}, "notes": ["The remaining notes are on the crystal's structure and ground state.", "r²SCAN can choose the wrong magnetic order, or give one to a crystal that really has none."], "caution": "Some of these results are doubtful; see the notes after them.", "structure": {"cell": {"a": 6.7, "c": 5.747}, "sites": [["Ba", "2c", "1/3", "2/3", 0.25], ["Mn", "2a", 0, 0, 0], ["S", "6h", 0.8404, 0.6808, 0.25]], "relaxed_in": "r²SCAN", "starting_structure": "a calculated one, made by putting other elements into a structure from the Materials Project or the Crystallography Open Database and relaxing it with the learned potential PET-OMat"}, "values": {"gap_slope_with_pressure_meV_per_GPa": -33.7, "gap_slope_with_log_volume_eV": 1.64, "least_direct_gap_slope_with_log_volume_eV": 1.64, "log_moment_slope_with_log_volume": 0.37, "hydrostatic_bulk_modulus_GPa": 48.5}, "ground_state": {"method": "r²SCAN", "program": "dft", "energy_above_hull_meV_per_atom": 5, "band_gap_eV": 0.22, "magnetic_order": "antiferromagnetic"}, "notes_on_the_results": {"notes": ["With 1% less and more volume (steps of 0.01 in ln V), and the shape and atoms relaxed, in the same magnetic order, the pressure changes by +0.50 and −0.47 GPa, which is a bulk modulus of 48.5 GPa. Each 1% of volume changes a by 0.35% and c by 0.30%.", "The r²SCAN gap changes by −16 meV when squeezed and by +16 meV when stretched, so dE/d ln V is 1.64 eV and dE/dP is −33.7 meV per GPa.", "The gap stays direct, so the least direct gap has nearly the same slope.", "The integral of the spin density's size, which is 0.73 μB per atom, changes by −0.38% when squeezed and by +0.37% when stretched, so d ln m/d ln V is 0.37.", "In this method a strain lowers the structure's energy, so it is mechanically unstable, and these results are for it with its symmetry kept.", "The remaining notes are on the crystal's structure and ground state.", "The crystal lies 5 meV per atom above another structure of this formula, one from OQMD in space group Pnma.", "Calculated moments can open a gap as narrow as this crystal's in one that is really a metal, as r²SCAN's do in TaSe₂, though a real gap may also be wider."]}, "run_times": {"this_property": ["r²SCAN relaxation in a fixed cell, 6 runs (20 atoms, 100 k-points, spin-polarised): from 15 s (1 step) to 33 s (4 steps) on 16 vCPUs (AMD EPYC), summing to 2.4 min.", "r²SCAN single point with band energies, 3 runs (20 atoms, 100 k-points, bands at 86 k-points, spin-polarised): 25 to 34 s each on 16 vCPUs (AMD EPYC), summing to 90 s.", "Together these used 62 vCPU-minutes."]}}